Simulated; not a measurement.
{"formula": "InGa7As8", "space_group": "F-43m", "property": "shifts of the vibrations at Γ with pressure", "method": {"name": "harmonic modes at Γ, from force constants by perturbation theory in r²SCAN, in cells with 2% less and more volume, with the shape and atoms relaxed", "program": "The DFT code, with our own scripts for the modes and their slopes", "known_error": "In our tests on 14 insulators without moments, half of 62 measured slopes, all under 10 cm⁻¹ per GPa, were met within 0.4, and nine in ten within 1.1."}, "notes": ["A Grüneisen parameter is −d ln ν/d ln V, and a slope is that times the frequency over the bulk modulus, both at zero pressure and 0 K.", "In our tests, two codes' Grüneisen parameters differed by up to 0.15 for lines above 170 cm⁻¹, and mostly by up to 0.4 for those from 90 to 150, and none under 90 was compared. For a line near 90 cm⁻¹ that pressure softens fast, they were −5.9 and −4.4.", "Polar modes are taken at their transverse frequencies."], "structure": {"cell": {"a": 11.448}, "sites": [["In", "4a", 0, 0, 0], ["Ga", "4b", 0.5, 0.5, 0.5], ["Ga", "24g", 0.0001, 0.25, 0.25], ["As", "16e", 0.1298, 0.1298, 0.1298], ["As", "16e", 0.625, 0.625, 0.625]], "relaxed_in": "r²SCAN", "starting_structure": "an ordered model of a disordered alloy, made by putting other elements into a structure from the Materials Project or the Crystallography Open Database and relaxing it with the learned potential PET-OMat"}, "values": {"highest_mode_slope_cm-1_per_GPa": 4.7, "highest_mode_gruneisen_parameter": 1.27, "least_gruneisen_parameter_of_modes_from_50_cm-1": -1.4, "modes": [{"frequency_cm-1": 55, "symmetry": "T2", "allowed_in": "Raman and infrared", "gruneisen_parameter": -1.4, "slope_cm-1_per_GPa": -1.1, "kinetic_energy_and_motion": "As 40%, In 39%, Ga 21%"}, {"frequency_cm-1": 62, "symmetry": "E", "allowed_in": "Raman", "gruneisen_parameter": -1.0, "slope_cm-1_per_GPa": -0.9, "kinetic_energy_and_motion": "Ga 50%, As 50%"}, {"frequency_cm-1": 62, "symmetry": "T1", "allowed_in": "neither Raman nor infrared", "gruneisen_parameter": -1.1, "slope_cm-1_per_GPa": -1.0, "kinetic_energy_and_motion": "Ga 52%, As 48%"}, {"frequency_cm-1": 78, "symmetry": "T2", "allowed_in": "Raman and infrared", "gruneisen_parameter": -0.9, "slope_cm-1_per_GPa": -1.0, "kinetic_energy_and_motion": "Ga 53%, As 42%"}, {"frequency_cm-1": 81, "symmetry": "T1", "allowed_in": "neither Raman nor infrared", "gruneisen_parameter": -1.0, "slope_cm-1_per_GPa": -1.1, "kinetic_energy_and_motion": "Ga 59%, As 41%"}, {"frequency_cm-1": 199, "symmetry": "T2", "allowed_in": "Raman and infrared", "gruneisen_parameter": 0.57, "slope_cm-1_per_GPa": 1.6, "kinetic_energy_and_motion": "Ga 44%, As 41%"}, {"frequency_cm-1": 207, "symmetry": "A1", "allowed_in": "Raman", "gruneisen_parameter": 0.59, "slope_cm-1_per_GPa": 1.8, "kinetic_energy_and_motion": "As 52%, Ga 48%"}, {"frequency_cm-1": 215, "symmetry": "E", "allowed_in": "Raman", "gruneisen_parameter": 1.26, "slope_cm-1_per_GPa": 3.9, "kinetic_energy_and_motion": "As 99%"}, {"frequency_cm-1": 218, "symmetry": "A1", "allowed_in": "Raman", "gruneisen_parameter": 1.33, "slope_cm-1_per_GPa": 4.1, "kinetic_energy_and_motion": "As 83%, Ga 17%"}, {"frequency_cm-1": 225, "symmetry": "T2", "allowed_in": "Raman and infrared", "gruneisen_parameter": 1.39, "slope_cm-1_per_GPa": 4.5, "kinetic_energy_and_motion": "As 50%, Ga 35%"}, {"frequency_cm-1": 227, "symmetry": "T2", "allowed_in": "Raman and infrared", "gruneisen_parameter": 1.33, "slope_cm-1_per_GPa": 4.3, "kinetic_energy_and_motion": "Ga 80%, As 18%; stretches Ga–As"}, {"frequency_cm-1": 237, "symmetry": "A1", "allowed_in": "Raman", "gruneisen_parameter": 1.48, "slope_cm-1_per_GPa": 5.0, "kinetic_energy_and_motion": "As 66%, Ga 34%"}, {"frequency_cm-1": 238, "symmetry": "T1", "allowed_in": "neither Raman nor infrared", "gruneisen_parameter": 1.75, "slope_cm-1_per_GPa": 6.0, "kinetic_energy_and_motion": "As 58%, Ga 42%; stretches Ga–As"}, {"frequency_cm-1": 244, "symmetry": "T2", "allowed_in": "Raman and infrared", "gruneisen_parameter": 1.63, "slope_cm-1_per_GPa": 5.7, "kinetic_energy_and_motion": "As 57%, Ga 41%; stretches Ga–As"}, {"frequency_cm-1": 249, "symmetry": "T2", "allowed_in": "Raman and infrared", "gruneisen_parameter": 1.28, "slope_cm-1_per_GPa": 4.6, "kinetic_energy_and_motion": "As 54%, Ga 34%"}, {"frequency_cm-1": 253, "symmetry": "T1", "allowed_in": "neither Raman nor infrared", "gruneisen_parameter": 1.46, "slope_cm-1_per_GPa": 5.3, "kinetic_energy_and_motion": "As 52%, Ga 48%; stretches Ga–As"}, {"frequency_cm-1": 254, "symmetry": "E", "allowed_in": "Raman", "gruneisen_parameter": 1.53, "slope_cm-1_per_GPa": 5.5, "kinetic_energy_and_motion": "As 51%, Ga 49%; stretches Ga–As"}, {"frequency_cm-1": 259, "symmetry": "T2", "allowed_in": "Raman and infrared", "gruneisen_parameter": 1.27, "slope_cm-1_per_GPa": 4.7, "kinetic_energy_and_motion": "Ga 51%, As 48%; stretches Ga–As"}], "bulk_modulus_GPa": 70}, "ground_state": {"method": "r²SCAN", "program": "dft", "energy_above_hull_meV_per_atom": 14, "magnetic_order": "none"}, "notes_on_the_results": {"notes": ["A separate calculation of its harmonic spectrum, by frozen waves, found no imaginary mode at its own wavevectors.", "The remaining notes are on the crystal's structure and ground state.", "At its size, the gap in r²SCAN is typically 20 to 40% too narrow, by our tests, and can be under half the real one."]}, "run_times": {"this_property": ["r²SCAN relaxation in a fixed cell, 3 runs (16 atoms, 5×5×5 k-mesh, 3 steps): 12 to 16 s each on 16 vCPUs (AMD EPYC), summing to 41 s.", "r²SCAN DFPT Γ-point phonons with their ground state, 4 runs (16 atoms): from 1.7 min (5×5×5 k-mesh) to 4.7 min (432 k-points) on 16 vCPUs (AMD EPYC), summing to 15 min.", "Together these used 4.2 vCPU-hours."]}}